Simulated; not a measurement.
{"step": "Zn(C2H5)2F* + MoO2F* → MoO2(C2H5)F* + Zn(C2H5)F*", "face": "Mo(110)", "about": "Part of a network of reactions for the thermal atomic layer deposition of Mo on itself. The slab was cut from the crystal at rev-vdW-DF2's lattice (a = 3.149 Å), and is 6.7 Å thick, with its lowest 50% of atoms held. In rev-vdW-DF2's tests of this slab with Cl, CO and an adatom, a finer k-mesh than the energies' moved an energy of adsorption by up to 0.03 eV (1.5%), a wider cell (where the site was the same) by 0.02 eV (0.8%), and more held layers by 0.02 eV (0.9%), where the percentages are of those energies' mean size. ", "method": "Plane-wave PAW DFT in our DFT code. rev-vdW-DF2 made the structures and vibrations, from starts that learned potentials proposed, and r²SCAN+rVV10, optB88-vdW and RPBE are single points on those structures. optB88-vdW is close kin to rev-vdW-DF2, so their agreement shows little, and RPBE has no dispersion, so it binds large fragments too weakly. A star marks what is adsorbed. Each fragment is alone in its cell on a clean face, where a film that grows is crowded and rough. Energies are electronic, with no zero-point energy unless they say so. The slab is Mo100, with its lowest 50 atoms held, in a cell of 1.75 nm² by 25 Å, with a dipole correction. Its k-mesh is 2×2 shifted for structures and 3×3 for energies, which are extrapolated from a Gaussian smearing of 0.2 eV. Each energy had a search for lower electronic states. rev-vdW-DF2's also tested for a magnet, and the other methods have spin only where it found one. Wavenumbers are with the slab held still, so by the reduced mass the stretch of a bond to one of its atoms is too low, by up to about half where that atom is much the lighter. Reactants and products are each at their lowest found, and apart, from runs that aren't among those timed here. Atoms count as bonded within 1.22 times the sum of their covalent radii plus 0.1 Å, and hollows of different stacking aren't told apart.", "search": "The learned potential PET-MAD began 36 scans and 80 guesses with the bonds half made, and refined the lowest, which it also tried at 24 other places. Another learned potential climbed from 32 copies of the lowest tops. DFT tried 4 of the lowest paths, and a lower one may exist. Moves between sites and conformers are taken to be faster than the step. One calculator jumped between all these structures, which is the likely cause of any warning on its trajectory's energy.", "known_errors": ["Against 15 barriers of small molecules on Ru, Rh, Ir and NiAl, derived from measurements (three are those of functionals that match molecular beams, one of them RPBE), the mean absolute error was 0.41 eV (46% of the mean size) in rev-vdW-DF2, 0.50 (55%) in r²SCAN+rVV10, 0.35 (39%) in optB88-vdW and 0.16 (18%) in RPBE. On average rev-vdW-DF2 put the 7 from the gas 0.56 eV (77%) too low, the 5 splittings on the surface 0.29 eV (31%) too low and the 3 recombinations 0.28 eV (22%) too high. In rev-vdW-DF2, 29 differences between them of over 0.2 eV (0.87 on average) were 58% off, and 86% had the right sign. So rev-vdW-DF2 missed our pass mark (0.2 eV and 25%, with differences under 50% off and 85% right in sign). RPBE met it. Trends between faces are barely tested. No measured case had a halogen, a precursor or a large ligand, or was on Mo or a silicide.", "In all 26 whole reactions that were checked against tabulated enthalpies (of metal halides, carbonyls and RuO₄), all four methods put the way from the gaseous precursor to the film too far uphill, by a mean 1.6 to 1.9 eV a molecule (47% to 57% of the mean size). Their spread doesn't show this error, and how it's shared among the steps is unknown.", "A random 162 steps were searched again on PET-MAD alone, about three times as hard and from another seed. In rev-vdW-DF2 its top was over 0.1 eV lower (about 14% of a typical barrier) in 24, and that much higher in 11. Only 10 of the lower ones were converged saddles that lead to the products, and those were at most 0.5 eV lower.", "As a test of the program alone, VASP made r²SCAN+rVV10 single points on the same structures for 1099 steps of smaller fragments without spin. Its barriers differed from our DFT code's by a mean 0.004 eV (0.6% of their mean size), and by at most 0.03."], "outcome": "On the lowest proposed path DFT couldn't converge this step's saddle, so the barrier is only an estimate, which may be too high or too low. The top is no stationary point: DFT relaxed it with its reacting coordinates held where PET-MAD's path was highest, and with springs on any other bond within the adsorbate that was about to part. ", "reaction_energy_eV": {"rev-vdW-DF2": -0.12, "r²SCAN+rVV10": -0.12, "optB88-vdW": -0.1, "RPBE": 0.13, "range": "0.25 eV, 213% of their mean size (0.02 eV without RPBE)", "signs": "differ, but only by RPBE's"}, "in_rev-vdW-DF2": {"apart": {"Zn(C2H5)2F*": "Zn to 3 Mo; C to 1 Mo (×2); F to 1 Mo", "MoO2F*": "Mo to 4 Mo; O to 3 Mo (×2)", "MoO2(C2H5)F*": "Mo to 4 Mo; C to 1 Mo; H to 1 Mo; O to 3 Mo (×2)", "Zn(C2H5)F*": "Zn to 4 Mo; C to 1 Mo; H to 1 Mo; F to 1 Mo"}, "at_the_top": {"bonds_to_the_slab_Å": {"Zn1–Mo(s)": [2.71, 2.85, 2.96], "F16–Mo(s)": [2.02], "Mo17–Mo(s)": [2.6, 2.67, 2.8, 3.16], "O19–Mo(s)": [2.06, 2.15, 2.15], "O20–Mo(s)": [2.05, 2.21]}, "own_bonds_Å": {"Zn1–C2": 2.04, "C2–C5": 1.53, "Zn1–C9": 2.41, "C9–C12": 1.51, "Zn1–F16": 2.19, "C9–Mo17": 2.65, "Mo17–F18": 1.9, "Mo17–O19": 2.1, "Mo17–O20": 1.92}, "bader_charge_e": -2.18, "bader_charges_e": {"Zn1": 0.55, "C2": -0.33, "C5": 0.04, "C9": -0.35, "C12": 0.03, "F16": -0.71, "Mo17": 1.35, "F18": -0.63, "O19": -1.11, "O20": -1.07}, "work_function_eV": {"clean": 4.84, "with_it": 4.74}, "d_band_centre_of_the_bonded_atoms_when_clean_eV": -0.2, "largest_move_of_a_slab_atom_Å": 0.22, "wavenumbers_cm-1": "412i 30 31 55 65 68 77 89 91 109 113 117 140 148 152 161 185 192 201 223 233 243 323 388 394 422 428 478 496 518 530 597 754 816 868 933 984 990 1002 1144 1146 1167 1329 1343 1356 1365 1423 1430 1433 1445 2521 2917 2929 2939 2943 2967 2979 3001 3015 3094", "structure_Å": "Zn1 0.00 0.00 2.22; C2 -1.19 -1.53 2.84; H3 -1.76 -2.10 2.05; H4 -2.01 -0.98 3.34; C5 -0.51 -2.54 3.76; H6 -1.22 -3.29 4.13; H7 0.30 -3.08 3.25; H8 -0.06 -2.05 4.64; C9 0.57 2.20 3.03; H10 1.40 2.04 2.33; H11 -0.44 2.34 2.66; C12 0.83 2.15 4.52; H13 0.50 3.08 5.02; H14 1.90 2.02 4.73; H15 0.29 1.33 5.01; F16 1.79 -1.25 2.16; Mo17 0.74 4.66 2.07; F18 0.01 5.24 3.72; O19 -1.18 4.23 1.36; O20 2.63 4.68 1.70; Mo(s) -0.80 -1.74 0.11; Mo(s) -1.69 0.85 -0.06; Mo(s) 1.11 0.89 -0.08; Mo(s) 2.00 -1.72 0.21; Mo(s) 0.13 3.33 -0.09; Mo(s) -0.82 5.97 0.15; Mo(s) 2.89 3.41 0.11; Mo(s) 1.92 6.01 0.09; Mo(s) -2.61 3.45 0.08"}}, "notes": ["Whatever has over nine atoms other than H is in a wider cell than the rest. Each energy is taken against its own cell's clean slab."], "run_times": ["a search for a fragment's poses with the learned potential PET-MAD (116 atoms): 834 s on 16 vCPUs (AMD EPYC).", "a search for a step's saddles with the learned potential PET-MAD (120 atoms): 6,025 s on 16 vCPUs (Intel Xeon).", "rev-vdW-DF2 search for a saddle and its ends in our DFT code, with the learned potential PET-MAD choosing the steps, 2 runs (120 atoms): 1,796 to 4,903 s each on 16 vCPUs (AMD EPYC, Intel Xeon).", "rev-vdW-DF2 relaxation of a slab in our DFT code (100 atoms): 112 s on 16 vCPUs (AMD EPYC).", "rev-vdW-DF2 single point on a slab in our DFT code, with a search for lower electronic states, 2 runs (100 atoms): 64 to 610 s each on 16 vCPUs (AMD EPYC).", "r²SCAN+rVV10 single point on a slab in our DFT code, with a search for lower electronic states, 2 runs (100 to 120 atoms): 253 to 345 s each on 16 vCPUs (AMD EPYC).", "optB88-vdW single point on a slab in our DFT code, with a search for lower electronic states, 2 runs (100 to 120 atoms): 78 to 246 s each on 16 vCPUs (AMD EPYC).", "RPBE single point on a slab in our DFT code, with a search for lower electronic states, 2 runs (100 to 120 atoms): 63 to 83 s each on 16 vCPUs (AMD EPYC).", "searches for saddles and their ends with a learned potential, and not DFT (120 atoms): 32 s on one shared H100.", "a run of our DFT code that needed more memory (120 atoms): 330 s on 16 vCPUs (AMD EPYC).", "rev-vdW-DF2 single point on a slab in our DFT code, with a search for lower electronic states (120 atoms): 340 s on 32 vCPUs (Intel Xeon).", "rev-vdW-DF2 force constants of an adsorbate by finite differences in our DFT code, 4 runs (120 atoms): 1,124 to 2,055 s each on 16 vCPUs (AMD EPYC, Intel Xeon)."]}